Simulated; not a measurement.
{"formula": "PbZnIn2O6", "space_group": "R3", "property": "effective masses", "method": {"name": "r²SCAN without spin–orbit coupling or phonons, as the bare bands' conductivity masses, averaged over each edge's carriers at 300 K", "program": "The DFT code and BoltzTraP2 26.3.1"}, "notes": ["A carrier's mass is the harmonic mean over directions.", "The distance to the next band is the least at one k-point, among the states within 0.1 eV of the edge.", "Coordinates of k are in the reciprocal axes of the conventional cell.", "The remaining notes are on the crystal's structure and ground state.", "The gap of an oxide of Zn, Cd, In or tetravalent Sn in r²SCAN is often half the real one."], "caution": "Some of these results are doubtful; see the notes after them.", "values": {"electron_mass_mₑ": 0.17, "electron_density_of_states_mass_mₑ": 0.17, "effective_density_of_conduction_states_at_300_K_per_cm3": 1.7e+18, "conduction_bottom_at": "Γ", "distance_to_the_next_conduction_band_eV": 4.01, "hole_mass_mₑ": 4.0, "hole_masses_by_direction_mₑ": {"in the ab plane": 3.4, "along c": 6.3}, "hole_density_of_states_mass_mₑ": 10, "effective_density_of_valence_states_at_300_K_per_cm3": 8.4e+20, "valence_top_at": "near k = (0.08, −0.06, 0.32)", "distance_to_the_next_valence_band_eV": 0.0}, "structure": {"cell": {"a": 5.476, "c": 14.501}, "sites": [["Pb", "3a", 0, 0, 0], ["Zn", "3a", 0, 0, 0.4944], ["In", "3a", 0, 0, 0.2128], ["In", "3a", 0, 0, 0.7146], ["O", "9b", 0.0071, 0.7027, 0.1079], ["O", "9b", 0.0396, 0.3725, 0.2734]], "relaxed_in": "r²SCAN", "starting_structure": "a calculated one from the Alexandria database"}, "ground_state": {"method": "r²SCAN", "program": "dft", "energy_above_hull_meV_per_atom": 33, "magnetic_order": "none"}, "notes_on_the_results": {"notes": ["The valence band comes within 0.02 eV of its top at Γ too.", "The gap of these bands, 0.91 eV, is well under HSE06's with spin–orbit coupling, 1.88, so a light band's mass is probably too light."], "on_the_method": {"known_error": "We have no test on bands as narrow as its holes', whose masses depend strongly on the functional, and whose real carriers often hop as small polarons."}}, "run_times": {"this_property": ["r²SCAN single point with band energies, 2 runs (10 atoms, 6×6×6 k-mesh): 16 s (bands at 1 k-point) and 28 s (bands at 74 k-points) on 4 vCPUs (Intel Xeon).", "r²SCAN single point with band energies, 4 runs (10 atoms, 6×6×6 k-mesh): from 10 s (bands at 320 k-points) to 19 s (bands at 283 k-points) on 16 vCPUs, summing to 54 s.", "BoltzTraP2, band interpolation and Boltzmann transport (10 atoms, 5 bands, 600 irreducible k-points): 7 s on 4 vCPUs (AMD EPYC).", "Together these used 18 vCPU-minutes."]}}